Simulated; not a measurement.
{"film": "amorphous Zr₂Al₂O₇", "guest": "Ta", "charge": "+5", "method": "Plane-wave PAW DFT in our DFT code, at Γ, in fixed periodic cells with one added atom of the guest. Many starts were proposed by a learned potential, and r²SCAN found every structure here, with a cutoff of 330 eV, coarse grids and a held total spin. Energies are single points at those structures, with a free spin and the program's search for lower electronic states, in r²SCAN, r²SCAN+rVV10 and PBEsol at 570 eV, and in HSE06 and DD-PBE0 at 510 eV. (The cutoffs are smooth, and the program's warnings quote their upper ends, 10% higher.) Another method may prefer another site, spin or path than r²SCAN's. DD-PBE0 is PBE0 with 1/ε∞ of exact exchange, here 0.26. A full shell with a wide gap was tested for a magnetic state only in r²SCAN. There is no spin–orbit coupling, and no thermal or zero-point term. A cell's highest filled and lowest empty Kohn–Sham levels are given where they lie at the guest, shifted for its images, which can put them outside the gap.", "cells": "The film is modelled by 6 periodic cells, with no surface, which were chosen from 8 for a low energy and a wide gap. First the learned potential PET-MAD-S 1.6 quenched them from the melt at a median rate of about 60 K/ps, with springs to keep hot anions from pairing. r²SCAN, in an earlier build of our DFT code, then aged each by keeping whichever of over 100 local disturbances lowered it, and r²SCAN+rVV10 relaxed it to zero stress. This record uses 2 of them.", "check_against_measurements": "This film and charge haven't been checked. In the method's main check, which it missed, singly charged ions' barriers in SiO₂ and As₂Se₃ were about a quarter too low. Six looser comparisons were from 56% too low to 31% too high, and four disputed or doubtful measurements were missed by factors of 2 to 9.", "known_errors": "Cells' barriers scatter by a median 21% of their mean. A missed chain leaves a barrier too high, and a missed site too low. Searched twice as hard from another seed, 11 barriers under 2.8 eV moved by a mean of 7% (37% at worst). Higher ones are usually too high: 11 moved by a mean of 12% (39% at worst), mostly downwards. The RPA, at r²SCAN's structures, differed from 113 full shells' barriers by a mean of 4%, and VASP's r²SCAN from 14 barriers by 1%. In cells four times as large, 9 barriers at charge +1 moved by a mean of 1.4%, and 3 other saddles weren't found again. Real films have rarer and deeper traps, and other defects, than a few small cells do.", "film_alone": {"atoms_in_a_cell": {"Al": 20, "O": 70, "Zr": 20}, "density_g_per_cm3": 4.74, "r²SCAN_permittivity_at_Γ_as_a_median_of_three_cells": {"static": 15.85, "optical": 3.91}, "gap_at_Γ_eV": {"r²SCAN": 4.27, "r²SCAN+rVV10": 4.26, "PBEsol": 3.74, "HSE06": 5.4, "DD-PBE0": 6.26}}, "definitions": "A cell's barrier is the highest top on the lowest chain of hops found that takes the guest from its lowest site to a site at least 10 Å away, and counts from the lowest site. The search, in r²SCAN, pulled the guest from the low sites in many directions, ran elastic bands between some of them, converged the saddles that mattered, and relaxed to both sides of each. The other methods were run only at the first site and r²SCAN's one or two highest tops, so they can miss their own highest. It's that atom's own barrier, with no field and no other defect. The charge is the whole cell's, and the barrier has no correction for its images. The film's strain energy is that of its atoms as they stand, with the guest taken away, over the untouched film. Its lasting change compares the last site with the first, each emptied and relaxed. Two of the film's atoms count as bonded up to 0.33 Å over their covalent radii's sum, unless both are Si, Ge, B or P and they share two or more N, O or C neighbours. A bond is listed as broken or made only if their distance also changes by over 0.5 Å, and a metal's contacts with metals, Si or Ge aren't listed.", "this_charge's_mean_energy_over_the_stablest_at_mid-gap_eV": {"r²SCAN": 0.0, "HSE06": 0.0}, "mean_barrier_eV": {"r²SCAN": 7.67, "r²SCAN+rVV10": 7.62, "PBEsol": 7.02, "HSE06": 7.86, "DD-PBE0": 7.89}, "methods_spread_percent_of_r²SCAN's": 11, "methods_agree_on_the_cells'_order": true, "rates": {"about": "log₁₀ of the rate a second of such a move, from each method's mean barrier, with an assumed prefactor of 10¹³ a second, no field, and the film and the charge unchanged. An error of 0.2 eV is 1.5 powers of ten at 400 °C.", "100 °C": {"r²SCAN": -90.6, "r²SCAN+rVV10": -89.9, "PBEsol": -81.8, "HSE06": -93.2, "DD-PBE0": -93.6, "r²SCAN's_slowest_and_fastest_cells": [-100.3, -80.9]}, "400 °C": {"r²SCAN": -44.4, "r²SCAN+rVV10": -44.0, "PBEsol": -39.6, "HSE06": -45.8, "DD-PBE0": -46.1, "r²SCAN's_slowest_and_fastest_cells": [-49.8, -39.0]}}, "by_cell": {"cell 1": {"search": "268 pulls and 19 bands met 249 sites and 14 converged saddles, in 18,645 force calls, of which the last 2,640 gained little or nothing.", "barrier_eV": {"r²SCAN": 8.39, "r²SCAN+rVV10": 8.38, "PBEsol": 7.78, "HSE06": 8.47, "DD-PBE0": 8.52, "RPA on r²SCAN's orbitals, at Γ only, with a screening cutoff of 400 eV": 8.51}, "r²SCAN": {"lowest_site": {"film's_bonds_changed": {"broken": {"Al–O": 21, "Zr–O": 20}, "made": {"Al–O": 23, "Zr–O": 23}}, "neighbours_Å": "O 1.91, O 1.94, O 1.95, O 2.01, O 2.07, O 2.10", "guest's_Bader_charge_e": 3.04, "cell's_moment_μB": 0, "film's_strain_energy_eV": 13.32, "atoms_within_3.6_Å_of_the_guest_xyz": "O -1.64 0.76 -0.61; O 0.27 0.52 1.85; O 0.23 -1.43 -1.31; O 0.58 1.88 -0.39; O 2.05 -0.24 0.04; O -1.35 -1.47 0.66; Al -0.66 -2.92 -0.48; Zr 2.48 0.91 1.70; Zr -3.10 -0.86 -0.62; Al 0.21 3.27 0.64; O 0.60 -3.30 0.84; O 1.58 1.14 -2.97; Al -0.61 1.12 3.37"}, "highest_top": {"distance_from_the_lowest_site_Å": 8.6, "film's_bonds_changed_since_then": {"broken": {"Al–O": 13, "Zr–O": 20}, "made": {"Al–O": 12, "Zr–O": 18}}, "neighbours_Å": "O 1.80, O 1.82, O 1.91, O 2.14, O 2.72", "guest's_Bader_charge_e": 2.83, "cell's_moment_μB": 0, "lowest_empty_level": {"over_the_film's_valence_edge_eV": 2.23, "share_on_the_guest": 0.45}, "film's_strain_energy_eV": 18.96, "atoms_within_3.6_Å_of_the_guest_xyz": "O 0.12 0.46 -1.73; O -0.98 -1.38 0.65; O 1.50 0.73 0.92; O 1.25 -1.73 -0.06; O -1.78 2.05 -0.09; Zr 1.55 -1.44 2.07; O -1.29 0.84 2.61; O 2.64 -0.20 -1.51; Al 2.39 1.92 -0.21; Al 1.42 -0.48 -2.78; Zr -0.34 -3.31 -0.08; O 1.14 3.04 -0.84; O 0.40 -1.99 -2.79; Zr -3.02 0.61 -1.63; O -3.51 0.01 0.29; O -1.70 -0.07 -3.14"}, "hops": [{"top_eV": 4.72, "top_is": "the highest point of a pull or a band, as no saddle converged", "neighbours_at_the_top_Å": "O 1.84, O 1.89, O 1.95, O 2.07, O 2.09, O 2.11", "next_site_eV": 1.06, "neighbours_there_Å": "O 1.83, O 1.95, O 1.95, O 1.97, O 1.99, O 2.71", "guest_moves_Å": 1.5, "film's_largest_move_Å": 1.9, "lesser_sites_passed": 2}, {"top_eV": 6.56, "top_is": "the highest point of a pull or a band, as no saddle converged", "neighbours_at_the_top_Å": "O 1.89, O 1.89, O 1.96, O 1.97, O 2.13, O 2.39, O 2.67", "next_site_eV": 3.27, "neighbours_there_Å": "O 1.87, O 1.89, O 1.93, O 2.02, O 2.06, O 2.14", "guest_moves_Å": 2.2, "film's_largest_move_Å": 1.5, "lesser_sites_passed": 2}, {"top_eV": 5.59, "top_is": "the highest point of a pull or a band, as no saddle converged", "neighbours_at_the_top_Å": "O 1.87, O 1.92, O 1.95, O 1.95, O 2.04, O 2.55", "next_site_eV": 3.58, "neighbours_there_Å": "O 1.93, O 1.94, O 1.97, O 1.98, O 2.05, O 2.06", "guest_moves_Å": 1.4, "film's_largest_move_Å": 1.8}, {"top_eV": 8.22, "top_is": "the highest point of a pull or a band, as no saddle converged", "neighbours_at_the_top_Å": "O 1.89, O 1.90, O 1.92, O 1.95, O 2.08, O 2.41", "next_site_eV": 3.58, "neighbours_there_Å": "O 2.00, O 2.00, O 2.03, O 2.04, O 2.10, O 2.13, O 2.19", "guest_moves_Å": 4.1, "film's_largest_move_Å": 1.8, "lesser_sites_passed": 6}, {"top_eV": 8.39, "top_is": "the highest point of a pull or a band, as no saddle converged", "neighbours_at_the_top_Å": "O 1.80, O 1.82, O 1.91, O 2.14, O 2.72", "next_site_eV": 3.73, "neighbours_there_Å": "O 1.85, O 1.92, O 2.09, O 2.13, O 2.17, O 2.21, O 2.22", "guest_moves_Å": 2.6, "film's_largest_move_Å": 1.7, "lesser_sites_passed": 1}, {"top_eV": 4.83, "neighbours_at_the_top_Å": "O 1.80, O 1.86, O 1.99, O 2.04, O 2.06, O 2.94", "next_site_eV": 3.56, "neighbours_there_Å": "O 1.86, O 2.02, O 2.03, O 2.04, O 2.06, O 2.24, O 2.37", "guest_moves_Å": 1.4, "film's_largest_move_Å": 1.2}], "film's_bonds_changed_at_the_end": {"broken": {"Al–O": 14, "Zr–O": 20}, "made": {"Al–O": 11, "Zr–O": 23}}, "lasting_change_in_the_film_eV": 1.08}}, "cell 2": {"search": "3 paths that a learned potential proposed, 321 pulls and 14 bands met 294 sites and 27 converged saddles, in 21,623 force calls, of which the last 5,370 gained little or nothing. It had gone on from a lower site that was found after it first ended.", "barrier_eV": {"r²SCAN": 6.95, "r²SCAN+rVV10": 6.86, "PBEsol": 6.25, "HSE06": 7.24, "DD-PBE0": 7.26}, "r²SCAN": {"lowest_site": {"film's_bonds_changed": {"broken": {"Al–O": 11, "Zr–O": 15}, "made": {"Al–O": 10, "Zr–O": 11}}, "neighbours_Å": "O 1.91, O 1.99, O 2.02, O 2.06, O 2.07, O 2.11, O 2.51", "guest's_Bader_charge_e": 3.01, "cell's_moment_μB": 0, "film's_strain_energy_eV": 13.61, "atoms_within_3.6_Å_of_the_guest_xyz": "O 0.76 1.62 0.66; O -1.46 0.67 1.18; O 0.39 -0.09 -1.98; O -1.61 0.58 -1.15; O 0.18 -1.40 1.52; O 1.96 -0.75 -0.22; O -0.29 -2.38 -0.73; Al -2.53 1.63 -0.05; Al -1.09 0.55 -2.87; Zr 1.37 -2.83 0.45; O 2.25 0.30 2.27; Zr 2.33 -0.47 -2.32; Zr -0.76 2.32 2.26"}, "highest_top": {"distance_from_the_lowest_site_Å": 6.2, "film's_bonds_changed_since_then": {"broken": {"Al–O": 13, "Zr–O": 6}, "made": {"Al–O": 13, "Zr–O": 10}}, "neighbours_Å": "O 1.85, O 1.88, O 1.93, O 2.15, O 2.17, O 2.23, O 2.74, O 2.88", "guest's_Bader_charge_e": 2.95, "cell's_moment_μB": 0, "lowest_empty_level": {"over_the_film's_valence_edge_eV": 2.86, "share_on_the_guest": 0.31}, "film's_strain_energy_eV": 17.56, "atoms_within_3.6_Å_of_the_guest_xyz": "O 0.72 -0.14 -1.70; O 0.44 1.33 1.25; O -0.60 -1.82 -0.20; O -1.95 0.22 0.88; O -1.20 1.42 -1.12; O 1.58 -1.24 0.96; O 2.13 1.65 -0.49; O -0.60 -0.61 2.75; Al -0.48 1.18 2.71; Zr 0.75 3.02 -0.11; Zr -0.02 -2.68 1.65; Zr -3.04 0.22 -1.04; O -1.70 -0.75 -2.68; Zr 0.17 -2.14 -2.52; Al 2.78 -1.78 -0.38; Al -2.64 -1.27 1.67; Zr -0.16 1.05 -3.26"}, "hops": [{"top_eV": 3.0, "top_is": "the highest point of a pull or a band, as no saddle converged", "neighbours_at_the_top_Å": "O 1.88, O 1.93, O 1.97, O 2.02, O 2.08, O 2.28", "next_site_eV": 0.87, "neighbours_there_Å": "O 1.89, O 2.00, O 2.01, O 2.04, O 2.06, O 2.06", "guest_moves_Å": 1.9, "film's_largest_move_Å": 1.5}, {"top_eV": 4.17, "neighbours_at_the_top_Å": "O 1.89, O 1.92, O 1.92, O 1.99, O 2.00, O 2.32", "next_site_eV": 2.72, "neighbours_there_Å": "O 1.91, O 1.91, O 1.91, O 1.92, O 1.97, O 2.81, O 2.84", "guest_moves_Å": 2.8, "film's_largest_move_Å": 2.6, "lesser_sites_passed": 4}, {"top_eV": 4.07, "neighbours_at_the_top_Å": "O 1.84, O 1.90, O 1.91, O 1.93, O 2.13, O 2.71, O 2.79", "next_site_eV": 2.92, "neighbours_there_Å": "O 1.88, O 1.93, O 1.93, O 1.94, O 1.95, O 2.12", "guest_moves_Å": 1.7, "film's_largest_move_Å": 1.6}, {"top_eV": 6.95, "top_is": "the highest point of a pull or a band, as no saddle converged", "neighbours_at_the_top_Å": "O 1.85, O 1.88, O 1.93, O 2.15, O 2.17, O 2.23, O 2.74, O 2.88", "next_site_eV": 4.2, "neighbours_there_Å": "O 1.85, O 1.90, O 1.95, O 2.01, O 2.11, O 2.38, O 2.89", "guest_moves_Å": 2.1, "film's_largest_move_Å": 2.7, "lesser_sites_passed": 2}, {"top_eV": 6.39, "neighbours_at_the_top_Å": "O 1.84, O 1.88, O 1.92, O 1.92, O 2.35, O 2.90", "next_site_eV": 4.38, "neighbours_there_Å": "O 1.94, O 1.97, O 1.99, O 2.08, O 2.11, O 2.12, O 2.27", "guest_moves_Å": 2.0, "film's_largest_move_Å": 1.7}, {"top_eV": 6.34, "top_is": "the highest point of a pull or a band, as no saddle converged", "neighbours_at_the_top_Å": "O 1.90, O 1.91, O 2.01, O 2.04, O 2.17, O 2.44, O 2.45, O 2.77", "next_site_eV": 5.84, "neighbours_there_Å": "O 1.95, O 1.98, O 2.00, O 2.03, O 2.04, O 2.06, O 2.42", "guest_moves_Å": 1.9, "film's_largest_move_Å": 1.8, "lesser_sites_passed": 4}], "film's_bonds_changed_at_the_end": {"broken": {"Al–O": 14, "Zr–O": 20}, "made": {"Al–O": 16, "Zr–O": 22}}, "lasting_change_in_the_film_eV": 3.75}}}, "doubts": ["Some of these results are doubtful; see the notes after them."], "notes_on_the_results": {"doubts": ["The highest top in cell 1 is the highest point of a pull or a band, as no saddle converged, so it's rough, and more often too high than too low.", "The highest top in cell 2 is the highest point of a pull or a band, as no saddle converged, so it's rough, and more often too high than too low.", "In cell 2 the guest leaves the film damaged, so a lower way probably exists, which may be a collective one."]}, "run_times": ["further relaxations at one charge, in r²SCAN at the searches' cutoff, in our DFT code, 2 runs (111 atoms): 88 to 100 s each on one H100.", "a stretch of the search for hops, in r²SCAN at the searches' cutoff, in our DFT code, 6 runs (111 atoms): 384 to 1,592 s each on one H100.", "searches for saddles and their ends with a learned potential, and not DFT, 6 runs (111 atoms): 409 to 985 s each on one shared H100.", "single points in r²SCAN, with the search for lower states, in our DFT code, 9 runs (110 to 111 atoms): 139 to 618 s each on 8 vCPUs (AMD EPYC 9755).", "single points in r²SCAN, then r²SCAN+rVV10, then PBEsol, with the search for lower states, in our DFT code, 5 runs (111 atoms): 128 to 154 s each on 8 vCPUs (AMD EPYC 9755).", "single points in HSE06, then DD-PBE0, with the search for lower states, in our DFT code, 3 runs (111 atoms): 19 to 21 s each on one H100.", "relaxations of the film with the guest taken out, in r²SCAN at the searches' cutoff, in our DFT code, 3 runs (110 atoms): 462 to 659 s each on 4 vCPUs (AMD EPYC 9755).", "single point with r²SCAN, then the RPA, in our DFT code, 3 runs (111 atoms): 34 to 36 s each on one H100.", "saddles from proposed paths, in r²SCAN at the searches' cutoff, in our DFT code (111 atoms): 138 s on one H100.", "single points in HSE06, then DD-PBE0, with the search for lower states, in our DFT code, 2 runs (111 atoms): 215 to 275 s each on 16 vCPUs (AMD EPYC 9755, Intel Xeon 6975P-C)."]}